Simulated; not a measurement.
{"formula": "Y2CrAgC", "space_group": "P4/mmm", "property": "magnetic moments under pressure", "method": {"name": "r²SCAN, from cells of slightly less and more volume with the shape and atoms relaxed, at 0 K", "program": "dft", "known_error": "In our tests of r²SCAN on three strongly magnetic metals, the net moment's fall with pressure was within 12% of the measured one in two of them, but three times too small in YFe₂, and in 29 crystals whose d ln m/d ln V was 1 or more, another meta-GGA found no magnetic order in half, and typically differed by a factor of two in the rest."}, "notes": ["The remaining notes are on the crystal's structure and ground state.", "r²SCAN puts the magnetic metals Cr, Fe and Co too low in energy beside many of their compounds, so one that has been made can seem unstable, most of all where that element is among its competing phases.", "r²SCAN can give a metal moments that are too large, or that the real one lacks, and can choose the wrong order."], "structure": {"cell": {"a": 5.022, "c": 3.891}, "sites": [["Y", "2e", 0, 0.5, 0.5], ["Cr", "1a", 0, 0, 0], ["Ag", "1c", 0.5, 0.5, 0], ["C", "1b", 0, 0, 0.5]], "relaxed_in": "r²SCAN", "starting_structure": "a calculated one from the Alexandria database"}, "values": {"log_moment_slope_with_log_volume": 0.81, "hydrostatic_bulk_modulus_GPa": 93.1}, "ground_state": {"method": "r²SCAN", "program": "dft", "energy_above_hull_meV_per_atom": 14, "magnetic_order": "ferromagnetic"}, "notes_on_the_results": {"notes": ["With 2% less and more volume (steps of 0.02 in ln V), and the shape and atoms relaxed, in the same magnetic order, the pressure changes by +1.94 and −1.78 GPa, which is a bulk modulus of 93.1 GPa. Each 1% of volume changes a by 0.38% and c by 0.25%.", "The integral of the spin density's size, which is 0.85 μB per atom, changes by −1.63% when squeezed and by +1.61% when stretched, so d ln m/d ln V is 0.81. The net moment changes by −0.010 and +0.010 μB per formula unit."]}, "run_times": {"this_property": ["r²SCAN relaxation in a fixed cell, 5 runs (5 atoms, 882 k-points, spin-polarised, 1 step): 10 to 14 s each on 16 vCPUs (Intel Xeon), summing to 56 s."]}}